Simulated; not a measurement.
{"formula": "CuMn(SeO4)2", "space_group": "C2/m", "property": "band gap", "method": {"name": "HSE06, without phonons or spin–orbit coupling", "program": "dft", "known_error": "In our tests on 44 magnetic insulators of 3d metals, HSE06 missed the measured gap, mostly an edge of absorption, by 0.7 eV on average, and was usually too wide."}, "notes": ["Whether the gap is direct is judged in the zone of the magnetic cell, which is twice as large as the crystal's primitive cell and folds its bands.", "Excitations within a partly filled d shell can absorb light far below this gap.", "The remaining notes are on the crystal's structure and ground state.", "r²SCAN binds monovalent Cu in oxides too weakly against divalent Cu and the metal, by about 0.1 eV for each Cu atom in our test against measurement. So it makes Cu₂O unstable against CuO and Cu, though the real one is stable.", "r²SCAN+U can choose the wrong magnetic order, or give one to a crystal that really has none."], "values": {"band_gap_eV": 3.07, "gap_type": "indirect", "least_direct_gap_eV": 3.25, "sizes_of_the_largest_moments_within_atomic_spheres_μB": {"Mn": 4.32, "Cu": 0.79}}, "structure": {"cell": {"a": 9.257, "b": 5.411, "c": 6.201, "beta": 96.07}, "sites": [["Cu", "2a", 0, 0, 0], ["Mn", "2c", 0, 0, 0.5], ["Se", "4i", 0.326, 0, 0.3027], ["O", "4i", 0.1433, 0, 0.2419], ["O", "4i", 0.3464, 0, 0.5641], ["O", "8j", 0.1054, 0.2436, 0.788]], "relaxed_in": "r²SCAN+U (U = 1.7 eV on Mn)", "starting_structure": "a calculated one from the Alexandria database"}, "ground_state": {"method": "r²SCAN+U", "program": "dft", "energy_above_hull_meV_per_atom": 142, "band_gap_eV": 1.0, "magnetic_order": "antiferromagnetic"}, "notes_on_the_results": {"notes": ["The remaining notes are on the crystal's structure and ground state.", "The crystal's relaxation began in space group P-3m1 with 12 atoms in the primitive cell, and didn't keep that symmetry."]}, "run_times": {"this_property": ["HSE06 single point with band energies (24 atoms, 24 k-points, bands at 5 k-points, spin-polarised): 49 s on 16 vCPUs (AMD EPYC)."]}}